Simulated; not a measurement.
{"formula": "KH3PO3F", "space_group": "P2_1/c", "property": "phonon spectrum", "method": {"name": "harmonic phonons by finite displacements in r²SCAN", "program": "The DFT code for the forces and phonopy 4.13 for the dynamical matrices, with our own scripts for the force constants, their interpolation and the sums", "known_error": "In our tests of r²SCAN on insulators without moments, the highest optical frequency at Γ, without any longitudinal shift, was typically 1.3% from the measured one (91 crystals) and the entropy at 298 K 1.2% (62), with nine in ten within about 6 and 4%, but one soft polar mode was 30% too low. Those tests had phonopy's usual interpolation, and not this one, which hasn't been tested against measurement. It's least sure for the softest sound waves, which it can make too stiff or too soft, and so for the displacements, above all in layers, chains or molecules."}, "notes": ["The force constants are from frozen waves at 8 distinct wavevectors, on a superlattice that is at least 12 Å across. One further wave was calculated apart, and the interpolation doesn't use it.", "The LO–TO splitting is from Born charges and ε∞ found by perturbation theory with r²SCAN.", "The optical frequencies at Γ are without the shift of the longitudinal modes.", "The sums over the modes are given whether or not the crystal survives to each temperature, and leave out anharmonicity and thermal expansion.", "An instability between the calculated wavevectors could be missed, as could a weak one to a uniform strain.", "The Debye temperature is that of a Debye spectrum with the same mean frequency, and can lie far from the usual one, which rests on the sound waves.", "Wavevectors q are in the reciprocal axes of the conventional cell.", "The remaining notes are on the crystal's structure and ground state.", "The gap in r²SCAN is typically 20 to 30% too narrow, by our tests."], "structure": {"cell": {"a": 6.489, "b": 10.817, "c": 7.768, "beta": 125.33}, "sites": [["K", "4e", 0.059, 0.1833, 0.4492], ["H", "4e", 0.2781, 0.0343, 0.8741], ["H", "4e", 0.2844, 0.5586, 0.7334], ["H", "4e", 0.418, 0.7197, 0.0548], ["P", "4e", 0.3968, 0.0425, 0.2062], ["O", "4e", 0.2241, 0.0713, 0.9623], ["O", "4e", 0.337, 0.5095, 0.2177], ["O", "4e", 0.3709, 0.1526, 0.3142], ["F", "4e", 0.255, 0.7303, 0.4569]], "relaxed_in": "r²SCAN", "starting_structure": "a measured one from the Crystallography Open Database"}, "values": {"has_imaginary_modes": false, "highest_frequency_cm-1": 2926, "optical_frequencies_at_gamma_cm-1": [45, 56, 65, 65, 70, 77, 78, 80, 86, 87, 89, 90, 90, 95, 96, 96, 104, 111, 119, 123, 124, 125, 127, 140, 145, 145, 147, 150, 153, 158, 160, 162, 169, 172, 178, 186, 186, 200, 200, 232, 235, 356, 357, 402, 402, 448, 449, 454, 455, 490, 492, 501, 503, 542, 542, 549, 565, 859, 859, 882, 892, 924, 924, 932, 933, 1001, 1003, 1010, 1011, 1016, 1023, 1023, 1026, 1033, 1038, 1045, 1066, 1086, 1086, 1098, 1100, 1118, 1129, 1138, 1141, 1188, 1193, 1199, 1213, 1262, 1268, 1309, 1313, 2099, 2116, 2116, 2195, 2508, 2509, 2511, 2511, 2732, 2735, 2810, 2816], "highest_longitudinal_frequency_at_gamma_cm-1": 2926, "frequencies_at_zone_boundary_cm-1": {"q = (0, 1/2, 0)": [29, 29, 35, 35, 49, 49, 64, 64, 79, 79, 85, 85, 86, 86, 92, 92, 96, 96, 102, 102, 114, 114, 124, 124, 131, 131, 145, 145, 148, 148, 148, 148, 160, 160, 171, 171, 178, 178, 184, 184, 200, 200, 234, 234, 357, 357, 402, 402, 448, 448, 457, 457, 491, 491, 502, 502, 546, 546, 565, 565, 859, 859, 888, 888, 925, 925, 933, 933, 1002, 1002, 1011, 1011, 1020, 1020, 1026, 1026, 1035, 1035, 1068, 1068, 1086, 1086, 1100, 1100, 1128, 1128, 1147, 1147, 1191, 1191, 1211, 1211, 1269, 1269, 1311, 1311, 2107, 2107, 2198, 2198, 2509, 2509, 2511, 2511, 2733, 2733, 2818, 2818], "q = (1/2, 0, 1/2)": [45, 45, 58, 58, 64, 64, 72, 72, 77, 77, 85, 85, 90, 90, 93, 93, 101, 101, 104, 104, 108, 108, 118, 118, 136, 136, 137, 137, 142, 142, 148, 148, 157, 157, 173, 173, 177, 177, 181, 181, 197, 197, 235, 235, 353, 353, 413, 413, 449, 449, 458, 458, 495, 495, 504, 504, 543, 543, 556, 556, 860, 860, 886, 886, 920, 920, 940, 940, 1006, 1006, 1008, 1008, 1017, 1017, 1025, 1025, 1032, 1032, 1052, 1052, 1090, 1090, 1095, 1095, 1136, 1136, 1145, 1145, 1194, 1194, 1206, 1206, 1264, 1264, 1310, 1310, 2116, 2116, 2144, 2144, 2510, 2510, 2513, 2513, 2732, 2732, 2881, 2881], "q = (0, 0, 1/2)": [45, 45, 48, 48, 54, 54, 67, 67, 70, 70, 84, 84, 86, 86, 89, 89, 95, 95, 103, 103, 112, 112, 125, 125, 138, 138, 140, 140, 146, 146, 147, 147, 154, 154, 170, 170, 177, 177, 183, 183, 200, 200, 235, 235, 353, 353, 412, 412, 449, 449, 458, 458, 499, 499, 510, 510, 542, 542, 555, 555, 861, 861, 886, 886, 930, 930, 932, 932, 1004, 1004, 1011, 1011, 1026, 1026, 1030, 1030, 1033, 1033, 1061, 1061, 1090, 1090, 1099, 1099, 1129, 1129, 1135, 1135, 1194, 1194, 1201, 1201, 1274, 1274, 1313, 1313, 2120, 2120, 2177, 2177, 2509, 2509, 2512, 2512, 2734, 2734, 2848, 2848], "q = (0, 1/2, 1/2)": [45, 45, 49, 49, 49, 49, 63, 63, 79, 79, 80, 80, 87, 87, 88, 88, 98, 98, 106, 106, 108, 108, 130, 130, 133, 133, 140, 140, 144, 144, 151, 151, 152, 152, 174, 174, 176, 176, 181, 181, 200, 200, 235, 235, 354, 354, 412, 412, 449, 449, 458, 458, 501, 501, 505, 505, 546, 546, 553, 553, 861, 861, 886, 886, 930, 930, 931, 931, 1004, 1004, 1011, 1011, 1028, 1028, 1028, 1028, 1037, 1037, 1058, 1058, 1092, 1092, 1094, 1094, 1131, 1131, 1135, 1135, 1196, 1196, 1200, 1200, 1274, 1274, 1313, 1313, 2127, 2127, 2171, 2171, 2509, 2509, 2512, 2512, 2734, 2734, 2847, 2847], "q = (1/2, 0, 0)": [45, 46, 56, 57, 58, 59, 65, 77, 78, 78, 79, 84, 86, 88, 90, 93, 98, 102, 104, 108, 114, 116, 119, 121, 122, 136, 140, 143, 144, 148, 148, 154, 155, 165, 166, 174, 177, 179, 180, 183, 197, 197, 232, 233, 354, 357, 402, 404, 451, 452, 457, 458, 493, 497, 498, 503, 540, 542, 544, 569, 861, 863, 880, 888, 912, 916, 945, 946, 1002, 1007, 1008, 1009, 1011, 1020, 1025, 1028, 1031, 1033, 1054, 1068, 1085, 1087, 1098, 1101, 1114, 1134, 1145, 1146, 1190, 1194, 1199, 1205, 1272, 1278, 1309, 1312, 2088, 2130, 2174, 2214, 2509, 2510, 2511, 2511, 2730, 2730, 2841, 2846], "q = (1/2, 1/2, 0)": [51, 51, 53, 53, 61, 61, 67, 67, 75, 75, 82, 82, 87, 87, 94, 94, 100, 100, 109, 109, 112, 112, 123, 123, 126, 126, 144, 144, 147, 147, 150, 150, 159, 159, 169, 169, 177, 177, 180, 180, 196, 196, 233, 233, 355, 355, 404, 404, 451, 451, 459, 459, 495, 495, 499, 499, 538, 538, 561, 561, 861, 861, 884, 884, 914, 914, 946, 946, 1005, 1005, 1009, 1009, 1016, 1016, 1027, 1027, 1032, 1032, 1061, 1061, 1085, 1085, 1100, 1100, 1124, 1124, 1147, 1147, 1192, 1192, 1202, 1202, 1275, 1275, 1310, 1310, 2111, 2111, 2193, 2193, 2509, 2509, 2511, 2511, 2730, 2730, 2843, 2843], "q = (1/2, 1/2, 1/2)": [51, 51, 53, 53, 60, 60, 71, 71, 75, 75, 83, 83, 92, 92, 95, 95, 99, 99, 107, 107, 108, 108, 127, 127, 128, 128, 140, 140, 142, 142, 145, 145, 154, 154, 173, 173, 179, 179, 181, 181, 197, 197, 234, 234, 354, 354, 413, 413, 449, 449, 456, 456, 496, 496, 501, 501, 549, 549, 552, 552, 860, 860, 885, 885, 920, 920, 940, 940, 1006, 1006, 1008, 1008, 1018, 1018, 1025, 1025, 1031, 1031, 1053, 1053, 1092, 1092, 1093, 1093, 1141, 1141, 1142, 1142, 1196, 1196, 1203, 1203, 1264, 1264, 1310, 1310, 2129, 2129, 2133, 2133, 2510, 2510, 2513, 2513, 2732, 2732, 2878, 2878]}, "dispersion_cm-1": {"(ζ, 0, 0)": {"ζ = 0": [0, 0, 0, 45, 56, 65, 65, 69, 77, 78, 80, 86, 87, 89, 90, 90, 95, 96, "…", 2511, 2732, 2735, 2810, 2827], "ζ = 1/4*": [30, 32, 51, 56, 59, 62, 64, 72, 76, 76, 78, 83, 86, 89, 91, "…", 2511, 2730, 2730, 2830, 2835], "ζ = 1/2": [45, 46, 55, 57, 58, 59, 65, 77, 78, 78, 79, 84, 85, 88, 90, "…", 2511, 2729, 2730, 2841, 2846]}, "(0, ζ, 0)": {"ζ = 0": [0, 0, 0, 45, 57, 65, 68, 69, 77, 78, 80, 86, 87, 90, 90, 91, 96, 96, 96, "…", 2511, 2732, 2735, 2816, 2819], "ζ = 1/4*": [16, 18, 22, 43, 54, 57, 61, 72, 77, 80, 82, 85, 86, 88, 89, "…", 2511, 2511, 2732, 2734, 2817, 2819], "ζ = 1/2": [29, 29, 35, 35, 49, 49, 64, 64, 79, 79, 85, 85, 86, 86, 92, 92, 96, 96, 102, 102, 114, 114, 124, 124, 131, 131, 145, 145, 148, 148, "…", 2198, 2198, 2509, 2509, 2511, 2511, 2733, 2733, 2818, 2818]}, "(0, 0, ζ)": {"ζ = 0": [0, 0, 0, 45, 56, 65, 65, 69, 77, 78, 80, 86, 87, 89, 90, 90, 95, "…", 2511, 2732, 2735, 2810, 2865], "ζ = 1/4*": [28, 30, 40, 48, 51, 58, 63, 71, 77, 78, 79, 81, 83, 88, 89, "…", 2511, 2733, 2733, 2827, 2860], "ζ = 1/2": [45, 45, 48, 48, 54, 54, 67, 67, 70, 70, 84, 84, 86, 86, 89, 89, 95, 95, 103, 103, 112, 112, 125, 125, 138, 138, 140, 140, 146, 146, "…", 2177, 2177, 2509, 2509, 2512, 2512, 2734, 2734, 2848, 2848]}}, "density_of_states": {"bin_width_cm-1": 200, "percent_of_modes": [39, 4, 13, 0, 7, 21, 5, 0, 0, 0, 3, 0, 4, 2, 2]}, "mean_frequency_cm-1": 751, "mean_frequency_by_element_cm-1": {"K": 123, "H": 1478, "P": 564, "O": 471, "F": 224}, "debye_temperature_of_the_mean_frequency_K": 1440, "widest_gap_cm-1": 775, "branch_groups": [{"branches": 42, "range_cm-1": [0, 200], "kinetic_energy_percent": {"O": 36, "K": 28, "F": 22, "P": 11}}, {"branches": 2, "range_cm-1": [232, 243], "kinetic_energy_percent": {"O": 72, "F": 18}}, {"branches": 2, "range_cm-1": [352, 357], "kinetic_energy_percent": {"O": 47, "F": 35, "P": 12}}, {"branches": 2, "range_cm-1": [402, 414], "kinetic_energy_percent": {"O": 48, "F": 32, "P": 13}}, {"branches": 4, "range_cm-1": [447, 465], "kinetic_energy_percent": {"O": 82}}, {"branches": 4, "range_cm-1": [490, 518], "kinetic_energy_percent": {"O": 62, "P": 19, "F": 13}}, {"branches": 4, "range_cm-1": [538, 576], "kinetic_energy_percent": {"O": 64, "P": 29}}, {"branches": 2, "range_cm-1": [859, 863], "kinetic_energy_percent": {"H": 95}}, {"branches": 2, "range_cm-1": [880, 896], "kinetic_energy_percent": {"H": 89}}, {"branches": 4, "range_cm-1": [912, 946], "kinetic_energy_percent": {"O": 71, "P": 21}}, {"branches": 10, "range_cm-1": [1001, 1038], "kinetic_energy_percent": {"H": 72, "O": 19}}, {"branches": 10, "range_cm-1": [1045, 1157], "kinetic_energy_percent": {"H": 45, "O": 33, "P": 22}}, {"branches": 4, "range_cm-1": [1188, 1213], "kinetic_energy_percent": {"H": 93}}, {"branches": 2, "range_cm-1": [1262, 1280], "kinetic_energy_percent": {"H": 85}}, {"branches": 2, "range_cm-1": [1309, 1313], "kinetic_energy_percent": {"H": 93}}, {"branches": 4, "range_cm-1": [2088, 2240], "kinetic_energy_percent": {"H": 92}}, {"branches": 4, "range_cm-1": [2508, 2513], "kinetic_energy_percent": {"H": 97}}, {"branches": 2, "range_cm-1": [2729, 2735], "kinetic_energy_percent": {"H": 92}}, {"branches": 2, "range_cm-1": [2810, 2926], "kinetic_energy_percent": {"H": 93}}], "zero_point_energy_meV_per_atom": 139.6, "vibrational_free_energy_meV_per_atom": {"50 K": 139, "100 K": 137, "200 K": 126, "298 K": 110, "600 K": 33, "1000 K": -113}, "vibrational_entropy_J_per_K_mol_atoms": {"50 K": 2.5, "100 K": 6.9, "200 K": 13.5, "298 K": 18.5, "600 K": 29.8, "1000 K": 40.1}, "isochoric_heat_capacity_J_per_K_mol_atoms": {"50 K": 4.5, "100 K": 8.0, "200 K": 11.3, "298 K": 13.6, "600 K": 18.6, "1000 K": 21.6}, "isochoric_specific_heat_at_298_K_J_per_g_K": 0.877, "mean_on_site_force_constant_N_per_m": {"K": 41, "H": 161, "P": 996, "O": 379, "F": 177}, "rms_displacement_along_one_axis_at_298_K_Å": {"K": 0.161, "H": 0.207, "P": 0.149, "O": 0.172, "F": 0.209}, "rms_displacement_along_one_axis_at_0_K_Å": {"K": 0.066, "H": 0.133, "P": 0.057, "O": 0.075, "F": 0.088}, "rms_displacement_by_axis_at_298_K_Å": {"K": {"a": 0.151, "b": 0.164, "c": 0.167}, "H": {"a": 0.195, "b": 0.216, "c": 0.207}, "P": {"a": 0.133, "b": 0.16, "c": 0.15}, "O": {"a": 0.155, "b": 0.194, "c": 0.168}, "F": {"a": 0.192, "b": 0.233, "c": 0.213}}}, "ground_state": {"method": "r²SCAN", "program": "dft", "energy_above_hull_meV_per_atom": 14, "magnetic_order": "none"}, "notes_on_the_results": {"notes": ["For the interpolation, each force constant, apart from the dipoles' part, which is summed by Ewald's method, is shared among its pair's periodic images, with weights that fall as the seventh power of their distance, and the shares are then adjusted to meet Born and Huang's conditions of rotational invariance and zero stress. That leaves the modes at the superlattice's own wavevectors as they were calculated.", "Calculated apart, the lowest mode is 20 cm⁻¹ at q = (1/6, 0, 0), where the interpolation gives 20.", "The zone's boundary is listed only where a wave doubles the cell. The softest mode there has 32% of its kinetic energy on O, 28% on K, 20% on P and 17% on F, and moves the atoms mostly along a.", "The dispersion's lines are in the reciprocal axes of the conventional cell, and run from Γ up to the wave that doubles the primitive cell. A point with * is interpolated, which is least sure for the lowest branches, and can make a real mode imaginary, or an imaginary one real. At ζ = 0 the longitudinal modes have their shift for that direction. Only the lowest and the highest modes are listed, and … stands for the rest."]}, "run_times": {"this_property": ["r²SCAN single point, 275 runs: from 8 s (36 atoms, 32 k-points) to 1.9 min (216 atoms, 9 k-points) on 16 vCPUs (AMD EPYC), summing to 1.9 h.", "r²SCAN DFPT permittivity and Born charges with their ground state (36 atoms, 24 k-points, further k-points of its own for the field's response): 21 s on 16 vCPUs (AMD EPYC).", "phonopy, phonon spectrum and thermal properties from given force constants (36 atoms): 15 s on 4 vCPUs (AMD EPYC).", "phonopy, phonon spectrum and thermal properties from given force constants (36 atoms): 84 s on 1 vCPU (Intel Xeon).", "phonopy, phonon density of states from given force constants (36 atoms): 23 s on 1 vCPU (Intel Xeon).", "phonopy, phonon dispersion from given force constants (36 atoms): 2 s on 1 vCPU (Intel Xeon).", "Together these used 31 vCPU-hours."]}}